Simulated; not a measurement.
{"formula": "PbI2", "space_group": "R-3m", "property": "dielectric response", "method": {"name": "r²SCAN perturbation theory for the field, and r²SCAN+rVV10 finite displacements for the vibrations, at 0 K", "program": "dft", "known_error": "In our tests of r²SCAN on salts of Pb or Bi, without spin–orbit coupling, the static permittivity was typically 17% from the measured one and up to 68% (12 crystals), and no electronic permittivity under 10 was compared with a measurement."}, "notes": ["The indices and the reflectance, at normal incidence, hold well below the gap and above the vibrations, and the polarisability is by Clausius and Mossotti's relation. A single permittivity is a mean over directions, and the single index and the reflectance follow from the mean electronic permittivity. The principal indices are listed lowest first, and the birefringence is their spread.", "Tensors have x along a and y in the plane of a and b, and a Born tensor is that of the atom at its site's listed position, with a row for each direction of the field.", "The listed frequencies are harmonic, at Γ and transverse, with each degenerate set given once. Stability away from Γ wasn't calculated.", "The remaining notes are on the crystal's structure and ground state.", "Without spin–orbit coupling, the gap in r²SCAN+rVV10 of a halide of Tl or Pb is typically about 10% too narrow.", "With spin–orbit coupling a gap in r²SCAN+rVV10 is usually too narrow, so it needn't be nearer the real one than the gap without."], "values": {"static_permittivity": 15.8, "electronic_permittivity": 5.5, "ionic_permittivity": 10.3, "refractive_index": 2.35, "principal_refractive_indices": [2.135, 2.445, 2.445], "birefringence": 0.31, "reflectance_below_the_gap": 0.162, "electronic_polarisability_Å3_per_formula_unit": 18.3, "static_permittivity_tensor": [[21.0, 0, 0], [0, 21.0, 0], [0, 0, 5.52]], "electronic_permittivity_tensor": [[5.98, 0, 0], [0, 5.98, 0], [0, 0, 4.56]], "born_charges_e": [{"site": "Pb", "mean": 3.3, "tensor": [[3.99, 0, 0], [0, 3.99, 0], [0, 0, 1.92]]}, {"site": "I", "mean": -1.65, "tensor": [[-2.0, 0, 0], [0, -2.0, 0], [0, 0, -0.96]]}], "infrared_active_frequencies_cm-1": [60, 114], "permittivity_that_each_adds": [10.0, 0.32], "other_optical_frequencies_cm-1": [77, 96], "highest_polar_longitudinal_frequency_cm-1": 125}, "measured": ["Measured on PbI2 (P-3m1): electronic permittivity 6.1 (in the basal plane, infrared reflectivity).", "Measured on PbI2 (P-3m1): electronic permittivity 5.9 (along c, infrared reflectivity).", "Measured on PbI2 (P-3m1): highest zone-centre phonon 93.97 cm⁻¹ (film, Raman spectroscopy).", "Measured on PbI2 (layered hexagonal, P-3m1): highest zone-centre phonon 94.1 cm⁻¹ (film, 300 K, Raman).", "Measured on PbI2 (P-3m1): refractive index 2.7.", "Measured on PbI2 (P-3m1): static permittivity 20.8 (at 0.5 to 1 MHz).", "Measured on PbI2 (P-3m1): static permittivity 20.8."], "structure": {"cell": {"a": 4.561, "c": 21.282}, "sites": [["Pb", "3a", 0, 0, 0], ["I", "6c", 0, 0, 0.245]], "relaxed_in": "r²SCAN+rVV10", "starting_structure": "a measured one from the Crystallography Open Database"}, "ground_state": {"method": "r²SCAN+rVV10", "program": "dft", "energy_above_hull_meV_per_atom": 0, "magnetic_order": "none"}, "notes_on_the_results": {"notes": ["Of the 10.3 that the ions add to the mean permittivity, 10.0 comes from the vibration at 60 cm⁻¹ (kinetic energy 55% Pb and 45% I). The polar vibrations' mean frequency, weighted by what each adds and taken over inverse squares, is 61 cm⁻¹.", "The lowest optical vibration's kinetic energy is 55% Pb and 45% I, and the highest one's 55% Pb and 45% I.", "The structure's symmetry forbids piezoelectricity."]}, "run_times": {"this_property": ["r²SCAN+rVV10 finite-difference Γ-point phonons with their ground state (3 atoms, 108 k-points): 19 s on 4 vCPUs (AMD EPYC).", "r²SCAN DFPT permittivity and Born charges with their ground state (3 atoms, 108 k-points, further k-points of its own for the field's response): 24 s on 4 vCPUs (AMD EPYC).", "Together these used 2.9 vCPU-minutes."]}}